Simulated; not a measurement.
{"formula": "Y4SnSe2", "space_group": "Cmcm", "property": "magnetic ground state among collinear orders", "method": {"name": "r²SCAN+rVV10", "program": "dft", "known_error": "On metals with no moment on V to Ni or in an f shell in our tests, it told rightly whether a magnet has a net moment or is an antiferromagnet in 4 of 7, gave moments to 7 of 18 that have no magnetic order, and made weak magnets' moments several times too large. Its competing phases and elements may have used any of our builds. Put on one zero, their energies agreed within 0.13 meV per atom in nine of ten, but about one magnetic run in fifty ended in another state."}, "notes": ["The values with spin–orbit coupling rest on a further run, with no atom moved and the spins started along c. All the others leave it out."], "caution": "Some of these results are doubtful; see the notes after them.", "values": {"magnetic_order": "ferromagnetic", "kind_of_order_is_decided_in_this_method": false, "net_moment_μB_per_formula_unit": 0.29, "magnetisation_T": 0.018, "spin_polarisation_at_fermi_level_percent": -10, "with_spin_orbit": {"net_spin_moment_μB_per_formula_unit": 0.62}, "without_it_on_the_same_k_points": {"net_spin_moment_μB_per_formula_unit": 0.62}, "list_of_orders": [{"order": "parallel spins", "energy_meV_per_magnetic_atom": 0}, {"order": "no moments", "energy_meV_per_magnetic_atom": 1.2}]}, "structure": {"cell": {"a": 4.164, "b": 13.173, "c": 13.606}, "sites": [["Y", "4a", 0, 0, 0], ["Y", "4c", 0, 0.4391, 0.25], ["Y", "8f", 0, 0.2704, 0.6233], ["Sn", "4c", 0, 0.1072, 0.25], ["Se", "8f", 0, 0.3647, 0.0592]], "relaxed_in": "r²SCAN+rVV10", "starting_structure": "a calculated one from the Alexandria database"}, "ground_state": {"method": "r²SCAN+rVV10", "program": "dft", "energy_above_hull_meV_per_atom": 35}, "notes_on_the_results": {"notes": ["By their coarse meshes of k-points, the list's energies can be several meV off.", "The polarisation is averaged over about 0.1 eV, and is negative since it favours the minority spin.", "The magnetic order is undecided, since the lowest states are too close to rank with confidence. The values are for one of them. The pairs that Se bridges at over 140° are Y–Se–Y at 5.54 Å (174°) and 5.73 Å (179°). The moment lies between the atoms. DFT often gives a metal weak moments that the real one lacks, so this one's may not be real.", "This is the lowest state found from eight collinear starts. The list's distances and energies, per Y, are from rougher runs with fewer k-points, on the structure relaxed from parallel spins. With the full k-points, and relaxed only where that promised a gain, the best other state lies 0.4 meV per Y higher.", "Its states at the Fermi level have no value with spin–orbit coupling, since the ground state and the further runs with it and without it don't all have the same net moment, which may or may not be the coupling's doing."]}}